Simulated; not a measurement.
{"formula": "FeGa3", "space_group": "P4_2/mnm", "property": "point defect", "of": {"defect": "Al on Ga's site", "site": ["Ga", "8j", 0.3447, 0.3447, 0.2637]}, "method": {"name": "HSE06 supercell at one k-point, with the atoms held where r²SCAN left them after a search in PBEsol, and corrected for its size", "program": "VASP 6.6.1, with our DFT code for the band gap and the permittivities, and pydefect 0.10.1 for the correction", "known_error": "This sort of defect wasn't checked systematically, but donors' levels deeper than 0.1 eV were 0.3 eV from measured ones on average, and anion vacancies' 0.5 eV."}, "notes": ["VASP then ran HSE06 on one of the defect's structures and on the perfect cell, with the atoms held. Those are the states that were stable in r²SCAN or might become so, and the hybrid hasn't tested any other charge. The valence-band top is the perfect cell's highest level, moved by r²SCAN's step from its k-point to the true top, and the gap of 1.0 eV is HSE06's by our DFT code.", "An electron that might trap itself beside it wasn't sought. Only the nearest neighbours are listed, so longer bonds may be left out.", "HSE06 may make the gap of a non-magnetic compound of Fe far too wide, as it does pyrite's by over 1 eV, so levels may lie nearer one edge or both than is given.", "The remaining notes are on the crystal's structure and ground state.", "In an intermetallic compound, boride, carbide or silicide of a transition metal, the gap in r²SCAN can be too wide as well as too narrow."], "values": {"host_band_gap_eV": 0.97, "stable_charges": [0], "transition_levels": []}, "structure": {"cell": {"a": 6.185, "c": 6.495}, "sites": [["Fe", "4f", 0.157, 0.157, 0], ["Ga", "4c", 0, 0.5, 0], ["Ga", "8j", 0.3447, 0.3447, 0.2637]], "relaxed_in": "r²SCAN", "starting_structure": "a measured one from the Crystallography Open Database"}, "ground_state": {"method": "r²SCAN", "program": "our DFT code", "energy_above_hull_meV_per_atom": 0, "magnetic_order": "none"}, "notes_on_the_results": {"notes": ["Charges from +2 to −2 were calculated, in a supercell of 64 atoms whose images lie 10.9 Å apart. There, at one mean-value k-point, away from Γ, VASP relaxed 14 defect structures with PBEsol, and then, with r²SCAN, the best at each charge that the defect held. A relaxation stops, often at its first step in the second functional, once it is predicted to gain under 4 meV more in the first or 8 meV in the second, and that gain is counted. One that runs out of steps may have up to 50 meV left. The size correction (after Kumagai and Oba) uses a static permittivity of 37 to 44 by axis. Of two sites it is on the one that is lowest at a charge of 0, by 0.12 eV in PBEsol. Its other charges were started only there, and on another site its levels may differ.", "The defect is neutral at every Fermi level, with no level found in the gap. No positive state was found to be stable in the gap. No negative state was found to be stable in the gap.", "Counting from the valence-band top, the study from r²SCAN's energies, in the same gap, has no level in the gap.", "At a charge of 0, it has 3 Fe at 2.38 to 2.46 Å and 4 Ga at 2.71 to 2.90 Å, where Ga had 3 Fe at 2.37 to 2.47 Å and 4 Ga at 2.72 to 2.90 Å."]}, "run_times": {"this_property": ["Our DFT code, r²SCAN single point (16 atoms, 36 k-points): 9 s on 4 vCPUs (AMD EPYC).", "Our DFT code, HSE06 single point with band energies (16 atoms, 54 k-points, bands at 3 k-points): 88 s on 16 vCPUs (AMD EPYC).", "Our DFT code, r²SCAN single point with band energies (16 atoms, 5×5×5 k-mesh, bands at 4 k-points): 9 s on 4 vCPUs (AMD EPYC).", "Our DFT code, r²SCAN DFPT Γ-point phonons, permittivity and Born charges with their ground state (16 atoms, 5×5×5 k-mesh, 5×5×5 k-mesh for the density and further k-points of its own for the field's response): 75 s on 16 vCPUs (AMD EPYC).", "pydefect, finite-size charge corrections, 14 runs: 2 to 3 s each on 4 vCPUs (Intel Xeon), summing to 29 s.", "Its runs, timed or not, include those on the perfect crystal, and the semilocal search for the defect's structures."]}}